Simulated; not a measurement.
{"formula": "Y6MnSn2", "space_group": "P-62m", "property": "Bader charges", "method": {"name": "r²SCAN, with Bader's analysis of the density", "program": "our DFT code", "known_error": "In our tests on over 100 crystals, our DFT code's and VASP's mean charges of an element differed by 0.01 e in the median, and by about 0.3 e at most, in perchlorates, where our DFT code's match a calculation with all the electrons."}, "notes": ["Sites are numbered by element in the order of the structure's list, and are given only where an element's atoms differ by 0.05 e or more.", "A Bader charge is not an oxidation state: in a salt it's usually smaller, and in an alloy it also counts how the atoms share the space.", "Our own script averages the atoms' charges, and gives any maximum of the density on a bond between two like atoms of a non-metal or metalloid to those atoms.", "Electrons between the atoms, as in an electride, count as an atom's unless the density has a maximum there.", "The values leave out spin–orbit coupling.", "The remaining notes are on the crystal's structure and ground state.", "r²SCAN can give a metal moments that are too large, or that the real one lacks, and can choose the wrong order."], "values": {"mean_charges_e": {"Y": 1.28, "Mn": -2.89, "Sn": -2.39}, "charges_of_unlike_sites_e": {"Y1": 1.38, "Y2": 1.17}, "mean_basin_volumes_Å3": {"Y": 20.8, "Mn": 42.4, "Sn": 45.3}}, "structure": {"cell": {"a": 8.294, "c": 4.327}, "sites": [["Y", "3f", 0.407, 0, 0], ["Y", "3g", 0.7523, 0, 0.5], ["Mn", "1a", 0, 0, 0], ["Sn", "2d", "1/3", "2/3", 0.5]], "relaxed_in": "r²SCAN", "starting_structure": "a calculated one from the Alexandria database"}, "ground_state": {"method": "r²SCAN", "program": "our DFT code", "energy_above_hull_meV_per_atom": 15, "magnetic_order": "ferrimagnetic"}, "run_times": {"this_property": ["Our DFT code, r²SCAN single point with Bader charges (9 atoms, 432 k-points, spin-polarised): 2.3 min on 4 vCPUs (AMD EPYC)."]}}